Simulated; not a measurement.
{"formula": "CaCrO4·H2O", "space_group": "Pbca", "property": "electric field gradients and quadrupole couplings", "method": {"name": "r²SCAN", "program": "dft", "known_error": "In our tests on 74 crystals, 83 quadrupole couplings of various elements lay typically 10% from the measured ones, and within 25% four times in five, though small ones can be far off."}, "notes": ["The gradients are for atoms at rest. Vzz is the tensor's principal value of largest size. A coupling is the size of eQVzz/h, for the isotope's tabulated quadrupole moment Q (Stone, IAEA, INDC(NDS)-0833, 2021). A site's number counts its element's sites in the structure's order.", "Our tests had no ²H. Where water or a CH₃, NH₃ or NH₄ group turns, a measured coupling is an average, and can be far smaller.", "The remaining notes are on the crystal's structure and ground state.", "In a chromate or an alkali metal's vanadate, the gap in r²SCAN can be too wide, as four were by 15 to 23% in our tests."], "caution": "Some of these results are doubtful; see the notes after them.", "structure": {"cell": {"a": 7.962, "b": 8.099, "c": 12.647}, "sites": [["Ca", "8c", 0.2356, 0.0946, 0.1691], ["Cr", "8c", 0.1281, 0.6182, 0.8757], ["O", "8c", 0.0041, 0.7249, 0.3998], ["O", "8c", 0.0262, 0.0296, 0.3133], ["O", "8c", 0.0896, 0.6548, 0.6096], ["O", "8c", 0.2076, 0.5522, 0.9855], ["O", "8c", 0.2193, 0.1731, 0.794], ["H", "8c", 0.0203, 0.1673, 0.8557], ["H", "8c", 0.0646, 0.6616, 0.5339]], "relaxed_in": "r²SCAN", "starting_structure": "a measured one from the Crystallography Open Database"}, "values": {"sites": {"Ca": {"Vzz_1e21_V_per_m2": 1.57, "asymmetry": 0.86, "isotope": "43Ca", "quadrupole_coupling_size_MHz": 1.55, "highest_NQR_line_MHz": 0.306}, "Cr": {"Vzz_1e21_V_per_m2": 1.87, "asymmetry": 0.57, "isotope": "53Cr", "quadrupole_coupling_size_MHz": 6.78, "highest_NQR_line_MHz": 3.57}, "O1": {"Vzz_1e21_V_per_m2": 2.92, "asymmetry": 0.38, "Vzz_axis": "towards a neighbouring Cr", "isotope": "17O", "quadrupole_coupling_size_MHz": 1.81, "highest_NQR_line_MHz": 0.529}, "O2": {"Vzz_1e21_V_per_m2": 3.78, "asymmetry": 0.64, "Vzz_axis": "towards a neighbouring Cr", "isotope": "17O", "quadrupole_coupling_size_MHz": 2.34, "highest_NQR_line_MHz": 0.657}, "O3": {"Vzz_1e21_V_per_m2": -12.9, "asymmetry": 0.78, "Vzz_axis": "at 90° to the line to its nearest atom, an H", "isotope": "17O", "quadrupole_coupling_size_MHz": 8.0, "highest_NQR_line_MHz": 2.19}, "O4": {"Vzz_1e21_V_per_m2": 3.01, "asymmetry": 0.34, "Vzz_axis": "towards a neighbouring Cr", "isotope": "17O", "quadrupole_coupling_size_MHz": 1.86, "highest_NQR_line_MHz": 0.547}, "O5": {"Vzz_1e21_V_per_m2": 3.65, "asymmetry": 0.39, "Vzz_axis": "towards a neighbouring Cr", "isotope": "17O", "quadrupole_coupling_size_MHz": 2.26, "highest_NQR_line_MHz": 0.659}, "H1": {"Vzz_1e21_V_per_m2": 3.32, "asymmetry": 0.13, "isotope": "2H", "quadrupole_coupling_size_MHz": 0.229, "highest_NQR_line_MHz": 0.18}, "H2": {"Vzz_1e21_V_per_m2": 3.55, "asymmetry": 0.1, "isotope": "2H", "quadrupole_coupling_size_MHz": 0.245, "highest_NQR_line_MHz": 0.19}}}, "ground_state": {"method": "r²SCAN", "program": "dft", "energy_above_hull_meV_per_atom": 8, "magnetic_order": "none"}, "notes_on_the_results": {"notes": ["By Löwdin's projections, O2's p orbital along the axis of Vzz holds 1.51 electrons, and the two across it 1.63 each on average; O3's p orbital along the axis of Vzz holds 1.90 electrons, and the two across it 1.57 each on average; O5's p orbital along the axis of Vzz holds 1.52 electrons, and the two across it 1.64 each on average. These counts move charge from anions to cations, so they compare only between sites with like neighbours, and to about 0.03 electron. In our tests such counts followed large changes of a gradient, but not always those of about 10%.", "Where the asymmetry is near 1, Vzz's sign and axis say little."]}, "run_times": {"this_property": ["r²SCAN single point with electric field gradients (72 atoms, 75 k-points): 20 s on 16 vCPUs (AMD EPYC).", "r²SCAN single point (72 atoms, 75 k-points): 56 s on 16 vCPUs (Intel Xeon).", "Together these used 20 vCPU-minutes."]}}